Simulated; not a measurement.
{"formula": "Sc0.5In1.5Ge2O7", "space_group": "C2/m", "property": "random alloy", "of": {"alloy": "(Sc1-xInx)2Ge2O7", "x": 0.75}, "method": {"name": "r²SCAN on a special quasirandom cell of 110 atoms, at 0 K and without the entropy of mixing; the gap is HSE06's without spin–orbit coupling, self-consistent on one k-point, plus what a dense mesh adds in the end members, and with degenerate band edges averaged", "program": "The DFT code, and icet 4.0 for the arrangement", "known_error": "In our tests on crystals other than halides to which it gave 4 to 6 eV, HSE06 missed 14 measured band gaps by 0.4 eV on average, nearly always too narrow, and 28 edges of absorption by as much, either way; in 15 alloys, mostly of tetrahedral semiconductors, its bowing was 0.2 eV off on average."}, "notes": ["In our tests two codes' mixing energies differed by up to 1.3 meV per atom, which here would be 0.04 eV in the interaction parameter.", "The distances are means over each shared site's 6 nearest atoms."], "values": {"band_gap_eV": 4.28, "band_gap_with_spin_orbit_eV": 4.28, "gap_type": "direct", "valence_top_at": "Γ", "conduction_bottom_at": "Γ", "bowing_at_this_x_eV": 1.14, "end_members_gaps_in_this_structure_eV": {"Sc2Ge2O7": 6.34, "In2Ge2O7": 3.86}, "mixing_energy_meV_per_atom": 0.1, "interaction_parameter_eV_per_shared_site": 0.002, "formation_energy_eV_per_atom": -2.068, "density_g_per_cm3": 5.32, "volume_Å3_per_atom": 12.82, "volume_above_vegards_law_percent": -0.2, "mean_nearest_neighbour_distances_Å": {"Sc–O": 2.13, "In–O": 2.18}}, "structure": {"cell": {"a": 6.664, "b": 8.787, "c": 4.934, "beta": 102.44}, "sites": [[{"Sc": 0.25, "In": 0.75}, "4g", 0, 0.3076, 0], ["Ge", "4i", 0.2337, 0, 0.407], ["O", "2c", 0, 0, 0.5], ["O", "4i", 0.4087, 0, 0.728], ["O", "8j", 0.2393, 0.1657, 0.2105]], "relaxed_in": "r²SCAN", "starting_structure": "one between the relaxed Sc2Ge2O7 and In2Ge2O7, both begun in the structure of Sc2Ge2O7, which is a calculated one from the Open Quantum Materials Database"}, "ground_state": {"method": "r²SCAN", "program": "dft", "energy_above_hull_meV_per_atom": 6}, "notes_on_the_results": {"notes": ["Among measured and predicted phases the hull is of In2Ge2O7 (Fd-3m) and Sc2Ge2O7 (Fd-3m), and lies 6 meV per atom below the end members in this structure, from which the mixing energy is taken.", "The structure is the supercell's average, in Sc2Ge2O7's symmetry, and the atoms lie up to 0.29 Å from its sites. A learned potential took the relaxation's first steps, and DFT finished it.", "The formation energy is relative to tetragonal In, hcp Sc (ferromagnetic in r²SCAN, unlike the real metal; the moments lower that metal by about 40 meV per Sc atom), diamond Ge and O₂ molecules.", "The In₂Ge₂O₇ on the hull lies 4 meV per atom below a measured form, which is in space group C2/m (COD 8100988)."]}, "run_times": {"this_property": ["r²SCAN single point, 2 runs (11 atoms): 6 s (80 k-points, spin-polarised) and 10 s (270 k-points) on 4 vCPUs (AMD EPYC).", "r²SCAN relaxation (11 atoms, 80 k-points, 4 steps): 6 s on 4 vCPUs (AMD EPYC).", "r²SCAN single point with band energies (11 atoms, 80 k-points, bands at 147 k-points): 7 s on 16 vCPUs (AMD EPYC).", "r²SCAN single point with band energies (11 atoms, 80 k-points, bands at 31 k-points): 7 s on 4 vCPUs (AMD EPYC).", "The learned potential PET-MAD, first guess at the structure, which DFT may not use (11 atoms): 13 s on 4 vCPUs (AMD EPYC).", "r²SCAN single point, 5 runs (11 atoms): from 9 s (80 k-points) to 16 s (288 k-points) on 4 vCPUs (AMD EPYC), summing to 58 s.", "r²SCAN relaxation, 3 runs (11 atoms): from 8 s (48 k-points, 2 steps) to 13 s (60 k-points, 7 steps) on 4 vCPUs (AMD EPYC), summing to 30 s.", "r²SCAN relaxation (110 atoms, 2×2×2 k-mesh, 6 steps): 86 s on 16 vCPUs (AMD EPYC).", "r²SCAN single point with band energies, 4 runs (11 atoms): from 6 s (10 k-points, bands at 6 k-points) to 16 s (75 k-points, bands at 114 k-points) on 4 vCPUs (AMD EPYC), summing to 35 s.", "r²SCAN single point with band energies (110 atoms, 1 k-point, bands at 7 k-points): 26 s on 16 vCPUs (AMD EPYC).", "The learned potential PET-MAD, relaxations of the shaken end members, with the choice of their supercell (110 atoms): 2.4 min on 4 vCPUs (AMD EPYC).", "HSE06 single point with band energies, 4 runs (11 atoms, bands at 6 k-points): from 11 s (48 k-points) to 16 s (10 k-points) on 16 vCPUs (AMD EPYC), summing to 55 s.", "icet and the learned potential PET-MAD, search for a special quasirandom structure, and its relaxation to start DFT from (110 atoms): 88 s on 4 vCPUs (AMD EPYC).", "r²SCAN+SOC single point with band energies, 2 runs (11 atoms, 10 k-points, bands at 6 k-points): 12 to 13 s each on 4 vCPUs (AMD EPYC).", "HSE06 single point with unfolded bands (110 atoms, 1 k-point, bands at 6 k-points): 42 min on 16 vCPUs (AMD EPYC).", "Together these used 13 vCPU-hours.", "Its runs, timed or not, include those on its pure end members."]}}